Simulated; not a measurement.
{"formula": "LaYH2Cl4", "space_group": "P-6m2", "property": "electric field gradients and quadrupole couplings", "method": {"name": "r²SCAN+rVV10", "program": "dft", "known_error": "In our tests on 74 crystals, 83 quadrupole couplings of various elements lay typically 10% from the measured ones, and within 25% four times in five, though small ones can be far off."}, "notes": ["The gradients are for atoms at rest. Vzz is the tensor's principal value of largest size. A coupling is the size of eQVzz/h, for the isotope's tabulated quadrupole moment Q (Stone, IAEA, INDC(NDS)-0833, 2021). A site's number counts its element's sites in the structure's order.", "Our tests had no ²H.", "The remaining notes are on the crystal's structure and ground state.", "The gap of a halide in r²SCAN+rVV10 is typically 25 to 35% too narrow, by our tests."], "structure": {"cell": {"a": 3.884, "c": 12.918}, "sites": [["La", "1a", 0, 0, 0], ["Y", "1b", 0, 0, 0.5], ["H", "1c", "1/3", "2/3", 0], ["H", "1f", "2/3", "1/3", 0.5], ["Cl", "2h", "1/3", "2/3", 0.3682], ["Cl", "2i", "2/3", "1/3", 0.1422]], "relaxed_in": "r²SCAN+rVV10", "starting_structure": "a calculated one from the Open Quantum Materials Database"}, "values": {"sites": {"La": {"Vzz_1e21_V_per_m2": 10.2, "asymmetry": 0.0, "isotope": "139La", "quadrupole_coupling_size_MHz": 51.0, "highest_NQR_line_MHz": 10.9}, "Y": {"Vzz_1e21_V_per_m2": 6.62, "asymmetry": 0.0}, "H1": {"Vzz_1e21_V_per_m2": -0.53, "asymmetry": 0.0, "isotope": "2H", "quadrupole_coupling_size_MHz": 0.037, "highest_NQR_line_MHz": 0.027}, "H2": {"Vzz_1e21_V_per_m2": -0.44, "asymmetry": 0.0, "isotope": "2H", "quadrupole_coupling_size_MHz": 0.031, "highest_NQR_line_MHz": 0.023}, "Cl1": {"Vzz_1e21_V_per_m2": -1.12, "asymmetry": 0.0, "Vzz_axis": "along c", "isotope": "35Cl", "quadrupole_coupling_size_MHz": 2.21, "highest_NQR_line_MHz": 1.1}, "Cl2": {"Vzz_1e21_V_per_m2": 0.77, "asymmetry": 0.0, "Vzz_axis": "along c", "isotope": "35Cl", "quadrupole_coupling_size_MHz": 1.53, "highest_NQR_line_MHz": 0.764}}}, "ground_state": {"method": "r²SCAN+rVV10", "program": "dft", "energy_above_hull_meV_per_atom": 44, "magnetic_order": "none"}, "notes_on_the_results": {"notes": ["By Löwdin's projections, Cl1's p orbital along the axis of Vzz holds 1.82 electrons, and the two across it 1.81 each on average; Cl2's p orbital along the axis of Vzz holds 1.79 electrons, and the two across it 1.80 each on average. These counts move charge from anions to cations, so they compare only between sites with like neighbours, and to about 0.03 electron. In our tests an imbalance of under 0.2 electron followed the gradient poorly."]}, "run_times": {"this_property": ["r²SCAN+rVV10 single point with electric field gradients (8 atoms, 300 k-points): 17 s on 4 vCPUs (Intel Xeon).", "r²SCAN+rVV10 single point (8 atoms, 300 k-points): 19 s on 4 vCPUs (Intel Xeon).", "Together these used 2.4 vCPU-minutes."]}}